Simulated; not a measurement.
{"formula": "CoGe", "space_group": "Pnma", "property": "surface energy and band edges", "of": {"face": "(0 1 1)", "termination": "Ge, with Co at 0.73 Å beneath it as cut"}, "method": {"name": "r²SCAN on a slab, with HSE06 for the band edges that are marked so", "program": "dft", "known_error": "Magnets with a gap are untested, and on ten faces of other crystals ionisation energies were on average 0.8 eV too low in r²SCAN and 0.4 eV off in HSE06, and up to 1.7 and 1.1 too low."}, "notes": ["The slab was started in the crystal's magnetic order, and no other was tried at the face.", "The band edges given are the crystal's own.", "Broken Ge–Ge bonds may be left dangling, and a face that rebonds can have a far lower energy and other band edges.", "The surface stress is rough: in our test on one face of a metal, it went from 0.8 to 1.9 N/m with the mesh and the thickness.", "The moments are sizes, for each element's outermost atoms, however deep those lie. Each is within a sphere whose radius is about 0.4 of its atom's shortest bond, so a change in that bond at the face changes the value by that alone.", "The cut breaks 21.3 Co–Ge (2.38 to 2.42 Å), 5.3 Co–Co (2.88 Å) and 5.3 Ge–Ge (2.76 Å) bonds per nm², for the two new faces together.", "The slab's atoms weren't shaken in DFT, so any distortion that orders the orbitals at the face may have been missed. In our tests with a U on six faces whose ions have a choice of orbitals, shaking lowered two surface energies, by 12 and 23%.", "The slab is bare and stoichiometric. A learned potential (PET-OMat) chose its cut and starting positions, from which r²SCAN relaxed it, with its middle held. A reconstruction may have been missed.", "The remaining notes are on the crystal's structure and ground state.", "r²SCAN can choose the wrong magnetic order, or give one to a crystal that really has none."], "caution": "Some of these results are doubtful; see the notes after them.", "structure": {"cell": {"a": 5.472, "b": 3.121, "c": 6.115}, "sites": [["Co", "4c", 0.0026, 0.25, 0.1984], ["Ge", "4c", 0.1947, 0.25, 0.5659]], "relaxed_in": "r²SCAN", "starting_structure": "a calculated one from the Alexandria database", "slab": {"atoms": 48, "thickness_A": 16.7, "surface_cell": {"a": 5.47, "b": 6.87, "gamma": 90.0}}}, "values": {"surface_energy_J_per_m2": 1.71, "ionisation_energy_eV": 4.44, "electron_affinity_eV": 4.26, "ionisation_energy_hse06_eV": 4.53, "electron_affinity_hse06_eV": 3.38, "work_function_eV": 4.55, "gap_at_face_eV": 0.0, "tensile_surface_stress_averaged_over_directions_N_per_m": -0.1, "outer_atoms_move_out_from_slab_middle_A": {"Ge": -0.18}, "moment_within_spheres_of_topmost_atoms_μB": {"Co": 1.04}, "their_moment_within_spheres_in_the_crystal_μB": {"Co": 1.02}}, "ground_state": {"method": "r²SCAN", "program": "dft", "energy_above_hull_meV_per_atom": 0, "magnetic_order": "antiferromagnetic"}, "notes_on_the_results": {"notes": ["The slab has no gap. That may be because its faces have states of their own, but also because its d or f electrons have filled other orbitals than in the crystal, so all its values are doubtful.", "In the slab's middle the Fermi level lies 0.1 eV under the crystal's gap. In a thick crystal, charge would pass between the face and the inside and bend the bands, so the ionisation energy and the affinity may be too low by about as much.", "HSE06 was run on a mesh that is coarse for a slab with no gap, so its band edges are less sure.", "The remaining notes are on the crystal's structure and ground state.", "One compound that might be among its lowest competing phases, Co₁₉Ge₁₂ (structure by analogy, space group C2, with 31 atoms in its primitive cell), went uncalculated, so the energy above the hull may be too low.", "Calculated moments can open a gap as narrow as this crystal's in one that is really a metal, as r²SCAN's do in TaSe₂, though a real gap may also be wider."]}, "run_times": {"this_property": ["The learned potential PET-OMat, first guess at the structure, which DFT may not use (8 atoms): 8 s on 4 vCPUs (Intel Xeon).", "The learned potential PET-OMat, screening and relaxations of candidate slabs, 3 runs (at most 96 atoms): from 47 s (1 face) to 3.0 min (14 faces) on 16 vCPUs, summing to 4.9 min.", "r²SCAN relaxation in a fixed cell, 9 runs (spin-polarised, cell with vacuum): from 3.3 min (24 atoms, 24 k-points, 4 steps) to 25 min (40 atoms, 60 k-points, 4 steps) on 16 vCPUs (AMD EPYC), summing to 84 min.", "r²SCAN single point, 12 runs (spin-polarised): from 82 s (32 atoms, 12 k-points, cell with vacuum) to 64 min (32 atoms, 180 k-points, cell with vacuum) on 16 vCPUs, summing to 2.6 h.", "HSE06 single point with band energies (8 atoms, 72 k-points, bands at 4 k-points, spin-polarised): 1.7 min on 16 vCPUs (AMD EPYC).", "r²SCAN single point with band energies, 2 runs (8 atoms, bands at 1 k-point, spin-polarised): 35 s (72 k-points) and 68 s (250 k-points) on 4 vCPUs (AMD EPYC).", "HSE06 single point, with its SCF unconverged, 3 runs (spin-polarised, cell with vacuum): from 3.9 min (24 atoms, 28 k-points) to 9.4 min (32 atoms, 12 k-points) on 16 vCPUs, summing to 20 min.", "HSE06 single point (32 atoms, 12 k-points, spin-polarised, cell with vacuum): 2.7 h on 16 vCPUs (AMD EPYC).", "HSE06 single point, unfinished, 2 runs (24 atoms, spin-polarised, cell with vacuum): 5.0 h (21 k-points) and 6.7 h (28 k-points) on 16 vCPUs (AMD EPYC).", "Together these used 301 vCPU-hours.", "These runs were for 3 cuts of its faces together."]}}